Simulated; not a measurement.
{"formula": "Sr5Te4Se", "space_group": "I4/mmm", "property": "relaxed structure and formation energy", "method": {"name": "r²SCAN+rVV10", "program": "dft", "known_error": "On compounds with a large volume per atom in our tests, it missed measured formation enthalpies by 0.06 eV per atom and volumes by 1.7% on average. Its competing phases and elements may have used one too. Put on one zero, their energies agreed within 0.13 meV per atom in nine of ten, but about one magnetic run in fifty ended in another state."}, "notes": ["A learned potential took the relaxation's first steps, and DFT finished it. No distortion of lower symmetry was looked for, except any that an order of spins or orbitals brings, so the crystal may be unstable against one.", "The values with spin–orbit coupling rest on a further run, with no atom moved. All the others leave it out.", "The hull is built from a list of measured and predicted phases of these elements, in the same method. Most of those were relaxed by a learned potential and then loosely by DFT, which in a few left the potential's cell as it was.", "A label such as Sr1 counts that element's sites, in the structure's order.", "The formation energy is relative to fcc Sr (ferromagnetic in r²SCAN+rVV10, unlike the real metal; the moments lower that metal by about 8 meV per Sr atom), trigonal Te and trigonal Se.", "Our list of phases has no other structure of this formula, so none was compared.", "The gap in r²SCAN+rVV10 is typically 20 to 30% too narrow, by our tests.", "With spin–orbit coupling a gap in r²SCAN+rVV10 is usually too narrow, so it needn't be nearer the real one than the gap without."], "values": {"formation_energy_eV_per_atom": -2.091, "energy_above_hull_meV_per_atom": 19, "cohesive_energy_eV_per_atom": 4.33, "band_gap_eV": 2.09, "gap_is_direct": false, "least_direct_gap_eV": 2.14, "density_g_per_cm3": 4.77, "volume_Å3_per_atom": 35.77, "magnetic_order": "none", "formation_energy_with_spin_orbit_eV_per_atom": -2.084, "band_gap_with_spin_orbit_eV": 1.83, "least_direct_gap_with_spin_orbit_eV": 1.88, "dimensions_of_bonding": 3, "is_polar": false, "nearest_neighbours_Å": {"Sr–Se": 3.15, "Sr–Te": 3.26}, "neighbours": {"Sr1": "2 Te at 3.26 Å and 4 Se at 3.30 Å [SrTe₂Se₄ octahedron]", "Sr2": "6 Te (4 at 3.30, 1 at 3.32 and 1 at 3.34 Å) [SrTe₆ octahedron]", "Sr3": "1 Se at 3.15 Å and 5 Te (4 at 3.30 and 1 at 3.38 Å) [SrSeTe₅ octahedron]", "Te1": "6 Sr (1 at 3.26, 4 at 3.30 and 1 at 3.32 Å)", "Te2": "6 Sr (4 at 3.30, 1 at 3.34 and 1 at 3.38 Å)", "Se": "6 Sr (2 at 3.15 and 4 at 3.30 Å)"}, "lowest_mixture_of_other_formulas": [{"formula": "SrTe", "space_group": "Fm-3m", "share_of_atoms": 0.8, "formation_energy_eV_per_atom": -2.04, "structure_is_from": "the Materials Project"}, {"formula": "SrSe", "space_group": "Fm-3m", "share_of_atoms": 0.2, "formation_energy_eV_per_atom": -2.388, "structure_is_from": "the Materials Project"}], "energy_above_that_mixture_meV_per_atom": 19}, "structure": {"cell": {"a": 4.664, "c": 32.897}, "sites": [["Sr", "2a", 0, 0, 0], ["Sr", "4e", 0, 0, 0.2], ["Sr", "4e", 0, 0, 0.4043], ["Te", "4e", 0, 0, 0.099], ["Te", "4e", 0, 0, 0.3016], ["Se", "2b", 0, 0, 0.5]], "relaxed_in": "r²SCAN+rVV10", "before_relaxation": {"source": "a calculated one from the Alexandria database", "space_group": "I4/mmm", "cell": {"a": 4.701, "c": 33.161}, "sites": [["Sr", "2a", 0, 0, 0], ["Sr", "4e", 0, 0, 0.2], ["Sr", "4e", 0, 0, 0.4045], ["Te", "4e", 0, 0, 0.0989], ["Te", "4e", 0, 0, 0.3016], ["Se", "2b", 0, 0, 0.5]]}}, "notes_on_the_results": {"notes": ["Through its 2 Te and 4 Se, Sr1 shares edges with 12 Sr, and corners with 6 Sr (Sr–Te/Se–Sr 180°). Through its 6 Te, Sr2 shares edges with 12 Sr, and corners with 6 Sr (Sr–Te–Sr 178 to 180°). Through its 5 Te and 1 Se, Sr3 shares edges with 12 Sr, and corners with 6 Sr (Sr–Se/Te–Sr 176 to 180°).", "The relaxed crystal is itself among the listed phases, one from Alexandria.", "No moments survive from a start with parallel spins.", "The band gap is indirect, from Γ to the zone-boundary point k = (0, 0, 1). At their nearest, the two edges' k-points lie 0.19 Å⁻¹ apart. The least direct gap lies at a point near k = (0, 0, 0.67). Here k is in the reciprocal axes of the conventional cell."]}, "run_times": {"relaxation_and_ground_state": ["The learned potential PET-MAD, first guess at the structure, which DFT may not use (10 atoms): 11 s on 4 vCPUs (Intel Xeon).", "r²SCAN+rVV10 single point, 2 runs (10 atoms, 25 k-points): 8 s and 11 s (spin-polarised) on 4 vCPUs (AMD EPYC).", "r²SCAN+rVV10 relaxation (10 atoms, 25 k-points, 5 steps): 17 s on 4 vCPUs (AMD EPYC).", "r²SCAN+rVV10 relaxation (10 atoms, 128 k-points, 2 steps): 8 s on 16 vCPUs (AMD EPYC).", "r²SCAN+rVV10 single point with band energies (10 atoms, 25 k-points, bands at 49 k-points): 11 s on 16 vCPUs (AMD EPYC).", "r²SCAN+rVV10 single point with band energies (10 atoms, 25 k-points, bands at 24 k-points): 16 s on 4 vCPUs (AMD EPYC).", "r²SCAN+rVV10+SOC single point with band energies, 2 runs (10 atoms, 25 k-points): 10 s (with a search for the band edges over many further k-points) and 13 s (bands at 10 k-points) on 16 vCPUs (AMD EPYC).", "Together these used 15 vCPU-minutes."]}}